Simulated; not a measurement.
{"formula": "LaCoGe2", "space_group": "Cmcm", "property": "surface energy and work function", "of": {"face": "(1 3 1)", "termination": "Co, with Ge at 0.47 Å beneath it as cut"}, "method": {"name": "r²SCAN on a slab", "program": "dft", "known_error": "In our r²SCAN tests on four faces of Fe and Ni, work functions were 0.25 to 1.0 eV too low, and Fe's mean surface energy matched measurement; other magnets' are untested."}, "notes": ["Those differ slightly, which adds to the error of any difference between the runs, and can by itself fail a check.", "The slab was started in the crystal's magnetic order, and no other was tried at the face.", "The surface stress is rough: in our test on one face of a metal, it went from 0.8 to 1.9 N/m with the mesh and the thickness.", "The moments are sizes, for each element's outermost atoms, however deep those lie. Each is within a sphere whose radius is about 0.4 of its atom's shortest bond, so a change in that bond at the face changes the value by that alone.", "The cut breaks 17.2 La–Ge (3.19 to 3.39 Å), 6.9 Co–Ge (2.42 to 2.46 Å), 6.9 La–Co (3.26 Å) and 1.7 Ge–Ge (2.60 Å) bonds per nm², for the two new faces together.", "The slab is bare and stoichiometric. A learned potential (PET-OMat) chose its cut and starting positions, from which r²SCAN relaxed it. A reconstruction may have been missed, and no other thickness was tried."], "caution": "The crystal's structure or ground state is in some doubt; see the notes after the results.", "structure": {"cell": {"a": 4.322, "b": 17.033, "c": 4.217}, "sites": [["La", "4c", 0, 0.11, 0.25], ["Co", "4c", 0, 0.3195, 0.25], ["Ge", "4c", 0, 0.4561, 0.25], ["Ge", "4c", 0, 0.7499, 0.25]], "relaxed_in": "r²SCAN", "starting_structure": "a calculated one from the Materials Project", "slab": {"atoms": 32, "thickness_A": 10.7, "surface_cell": {"a": 6.02, "b": 9.75, "gamma": 81.8}}}, "values": {"surface_energy_J_per_m2": 1.08, "work_function_eV": 3.68, "tensile_surface_stress_averaged_over_directions_N_per_m": 0.6, "outer_atoms_move_out_from_slab_middle_A": {"Co": -0.4}, "moment_within_spheres_of_topmost_atoms_μB": {"Co": 1.66}, "their_moment_within_spheres_in_the_crystal_μB": {"Co": 1.05}}, "ground_state": {"method": "r²SCAN", "program": "dft", "energy_above_hull_meV_per_atom": 0, "magnetic_order": "antiferromagnetic"}, "notes_on_the_results": {"notes": ["The remaining notes are on the crystal's structure and ground state.", "Only some starts reach its moments, and DFT often gives such a metal moments that the real one lacks, so this one's may not be real.", "In its magnetic order, a distortion strains the crystal by up to 0.3%, which is averaged out in the structure that is given."]}, "run_times": {"this_property": ["The learned potential PET-OMat, first guess at the structure, which DFT may not use (16 atoms): 9 s on 4 vCPUs (AMD EPYC).", "The learned potential PET-OMat, screening and relaxations of candidate slabs, 3 runs (at most 96 atoms): from 53 s (1 face) to 4.8 min (12 faces) on 16 vCPUs (AMD EPYC), summing to 6.6 min.", "r²SCAN relaxation in a fixed cell (32 atoms, 24 k-points, spin-polarised, cell with vacuum, 7 steps): 3.8 min on 16 vCPUs (AMD EPYC).", "r²SCAN single point (32 atoms, 54 k-points, spin-polarised, cell with vacuum): 3.9 min on 16 vCPUs (AMD EPYC).", "r²SCAN single point, 2 runs (16 atoms, spin-polarised): 7 s (648 k-points) and 7 s (702 k-points) on one H100 GPU.", "r²SCAN single point, 2 runs (spin-polarised): 87 s (16 atoms, 784 k-points) and 2.1 min (48 atoms, 49 k-points, cell with vacuum) on 16 vCPUs (AMD EPYC).", "r²SCAN relaxation in a fixed cell, 2 runs (spin-polarised, cell with vacuum): 85 s (32 atoms, 36 k-points, 6 steps) and 3.7 min (48 atoms, 25 k-points, 9 steps) on 16 vCPUs (AMD EPYC).", "r²SCAN single point (32 atoms, 81 k-points, spin-polarised, cell with vacuum): 10 min on 16 vCPUs (AMD EPYC).", "Together these used 8.9 vCPU-hours and 13 s of an H100.", "These runs were for 3 cuts of its faces together."]}}